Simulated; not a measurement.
{"formula": "CaTe3O8", "space_group": "C2/c", "property": "elastic stiffness", "method": {"name": "r²SCAN, from the stresses under strains of about 1% with the atoms relaxed, at 0 K", "program": "dft", "known_error": "In our tests of r²SCAN on semiconductors and insulators without moments, the bulk modulus was typically 6% from the measured one (167 crystals), and the shear modulus 4%, mostly too high (57)."}, "notes": ["The constants are the independent ones, in Voigt's notation, with x along a and y in the plane of a and b.", "The first three moduli are a polycrystal's, as Hill's means of Reuss's and Voigt's bounds, and they give the sound speeds and the Debye temperature. The hydrostatic bulk modulus is a single crystal's, in the limit of zero pressure. The minimum conductivity is Cahill's estimate of what vibrations alone would carry in the same solid fully disordered, at high temperature, and isn't the crystal's.", "An elastically stable crystal can still have unstable vibrations.", "The values leave out spin–orbit coupling.", "The remaining notes are on the crystal's structure and ground state.", "The gap in r²SCAN is typically 20 to 30% too narrow, by our tests."], "structure": {"cell": {"a": 12.58, "b": 5.693, "c": 10.031, "beta": 115.74}, "sites": [["Ca", "4e", 0, 0.4382, 0.25], ["Te", "4a", 0, 0, 0], ["Te", "8f", 0.2161, 0.0881, 0.858], ["O", "8f", 0.0804, 0.2181, 0.6619], ["O", "8f", 0.0989, 0.2415, 0.118], ["O", "8f", 0.1047, 0.0917, 0.4078], ["O", "8f", 0.1842, 0.3954, 0.9104]], "relaxed_in": "r²SCAN", "starting_structure": "a measured one from the Crystallography Open Database"}, "values": {"bulk_modulus_GPa": 65.5, "shear_modulus_GPa": 45.9, "young_modulus_GPa": 112, "poisson_ratio": 0.22, "elastically_stable": true, "elastic_constants_GPa": {"C11": 97.1, "C12": 25.7, "C13": 39.9, "C22": 96.4, "C23": 42.9, "C33": 241, "C44": 47.3, "C55": 52.6, "C66": 42.2, "C15": -20.2, "C25": 0.6, "C35": 33.5, "C46": -0.7}, "density_g_per_cm3": 5.65, "hydrostatic_bulk_modulus_GPa": 58.6, "bulk_modulus_bounds_GPa": [58.6, 72.4], "shear_modulus_bounds_GPa": [41.7, 50.1], "universal_anisotropy_index": 1.2, "bulk_over_shear_modulus": 1.43, "young_moduli_along_x_y_z_GPa": [73.9, 84.9, 180], "linear_compressibilities_along_x_y_z_per_TPa": [8.34, 7.66, 1.07], "longitudinal_sound_speed_km_per_s": 4.73, "transverse_sound_speed_km_per_s": 2.85, "mean_sound_speed_km_per_s": 3.15, "debye_temperature_K": 394, "minimum_lattice_thermal_conductivity_W_per_m_K": 1.0}, "measured": ["Measured: density 5.699 g/cm³ (carlfriesite, calculated from cell, X-ray)."], "ground_state": {"method": "r²SCAN", "program": "dft", "energy_above_hull_meV_per_atom": 0, "magnetic_order": "none"}, "notes_on_the_results": {"notes": ["The remaining notes are on the crystal's structure and ground state.", "An estimate puts this formula's other structure higher. It rests on a stored DFT result in the DFT code's r²SCAN+rVV10, shifted by a fit to the scale of the DFT code's r²SCAN. Only the shift depends on a structure that a learned potential relaxed."]}, "run_times": {"this_property": ["r²SCAN relaxation in a fixed cell for the elastic constants, 6 runs (24 atoms, 60 k-points): from 15 s (4 steps) to 49 s (6 steps) on 16 vCPUs, summing to 2.8 min.", "r²SCAN relaxation in a fixed cell for the elastic constants (24 atoms, 60 k-points, 7 steps): 2.3 min on 4 vCPUs (Intel Xeon Platinum 8259CL).", "r²SCAN relaxation in a fixed cell for the elastic constants, 2 runs (24 atoms, 60 k-points, 7 steps): 4 s each on one H100 GPU.", "Together these used 54 vCPU-minutes and 7 s of an H100."]}}